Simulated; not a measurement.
{"formula": "K2Li4UO6", "space_group": "P-3m1", "property": "phonon spectrum", "method": {"name": "harmonic phonons by finite displacements in r²SCAN", "program": "Our DFT code for the forces and phonopy 4.13 for the interpolation, with our own scripts for the force constants and sums", "known_error": "In our tests of r²SCAN, 11 of 136 crystals with a measured structure had an imaginary mode, and in 7 crystals whose lowest mode was at 20i to 73i cm⁻¹, VASP's lay within 9 cm⁻¹ of it."}, "notes": ["The force constants are from frozen waves at 4 distinct wavevectors, on a superlattice that is at least 11 Å across.", "The LO–TO splitting is from Born charges and ε∞ found by perturbation theory in our DFT code with r²SCAN.", "The zone's boundary is listed only where a wave doubles the cell.", "The dispersion's lines are in the reciprocal axes of the conventional cell, and run from Γ up to the wave that doubles the primitive cell. A point with * is interpolated, which is least sure for the lowest branches, and can make a real mode imaginary. At ζ = 0 the longitudinal modes have their shift for that direction.", "A negative frequency is an imaginary one.", "The vibrations are calculated without spin–orbit coupling, which can shift them with such heavy atoms.", "The remaining notes are on the crystal's structure and ground state.", "Where empty 5f levels set the gap, that in r²SCAN can be far narrower than a hybrid functional's, and we haven't tested it against measurement.", "With spin–orbit coupling a gap in r²SCAN is usually too narrow, so it needn't be nearer the real one than the gap without."], "caution": "Some of these results are doubtful; see the notes after them.", "structure": {"cell": {"a": 6.038, "c": 5.587}, "sites": [["K", "2d", "1/3", "2/3", 0.0387], ["Li", "1a", 0, 0, 0], ["Li", "3f", 0.5, 0, 0.5], ["U", "1b", 0, 0, 0.5], ["O", "6i", 0.1648, 0.8352, 0.7064]], "relaxed_in": "r²SCAN", "starting_structure": "a calculated one from the Materials Project"}, "values": {"has_imaginary_modes": true, "most_imaginary_frequency_cm-1": -191, "most_imaginary_at": "L", "highest_frequency_cm-1": 746, "optical_frequencies_at_gamma_cm-1": [-177, -177, -94, -94, -61, 117, 117, 132, 136, 136, 167, 167, 168, 175, 203, 230, 230, 266, 272, 272, 337, 337, 347, 347, 353, 364, 416, 450, 450, 465, 465, 482, 575, 575, 629, 739], "frequencies_at_zone_boundary_cm-1": {"L": [-191, -172, 30, 45, 96, 97, 103, 116, 128, 133, 143, 156, 156, 164, 170, 183, 193, 203, 217, 221, 225, 273, 281, 288, 314, 318, 350, 395, 407, 419, 426, 456, 470, 495, 558, 571, 621, 641, 745], "A": [-189, -189, -34, -34, -33, 79, 79, 98, 105, 105, 141, 141, 169, 170, 174, 174, 175, 187, 187, 229, 248, 248, 301, 351, 351, 352, 356, 356, 364, 429, 449, 449, 483, 483, 488, 561, 561, 709, 746], "M": [-180, -160, -104, -5, 67, 68, 86, 112, 115, 121, 137, 139, 146, 147, 159, 176, 215, 221, 230, 259, 265, 283, 291, 300, 300, 323, 346, 395, 407, 420, 423, 452, 460, 474, 557, 573, 591, 684, 743]}, "dispersion_cm-1": {"(ζ, 0, 0)": {"ζ = 0": [-177, -165, -94, -94, -61, 0, 0, 0, 117, 124, 132, 136, 136, 167, 167, 168, 175, 203, 230, 257, 266, 272, 275, 337, 337, 347, 353, 364, 390, 416, 450, 465, 465, 477, 482, 575, 629, 695, 739], "ζ = 1/4*": [-179, -162, -98, -37, 14, 46, 52, 78, 106, 117, 127, 140, 140, 157, 163, 189, 196, 197, 239, 252, 266, 271, 281, 315, 325, 341, 349, 377, 400, 417, 439, 461, 469, 470, 512, 573, 617, 690, 741], "ζ = 1/2": [-180, -160, -104, -5, 67, 68, 86, 112, 115, 121, 137, 139, 146, 147, 159, 176, 215, 221, 230, 259, 265, 283, 291, 300, 300, 323, 346, 395, 407, 420, 423, 452, 460, 474, 557, 573, 591, 684, 743]}, "(ζ, ζ, 0)": {"ζ = 0": [-177, -165, -94, -94, -61, 0, 0, 0, 117, 124, 132, 136, 136, 167, 167, 168, 175, 203, 230, 257, 266, 272, 275, 337, 337, 347, 353, 364, 390, 416, 450, 465, 465, 477, 482, 575, 629, 695, 739], "ζ = 1/3*": [-172, -172, -32, 35, 35, 80, 100, 100, 108, 116, 116, 144, 144, 144, 166, 185, 219, 219, 258, 264, 264, 277, 277, 294, 294, 317, 352, 403, 403, 418, 436, 436, 458, 512, 512, 553, 653, 653, 743], "ζ = 1/2": [-180, -160, -104, -5, 67, 68, 86, 112, 115, 121, 137, 139, 146, 147, 159, 176, 215, 221, 230, 259, 265, 283, 291, 300, 300, 323, 346, 395, 407, 420, 423, 452, 460, 474, 557, 573, 591, 684, 743]}, "(0, 0, ζ)": {"ζ = 0": [-177, -177, -94, -94, -61, 0, 0, 0, 117, 117, 132, 136, 136, 167, 167, 167, 175, 230, 230, 265, 272, 272, 285, 337, 337, 347, 347, 353, 364, 449, 450, 450, 465, 465, 493, 575, 575, 716, 739], "ζ = 1/4*": [-183, -183, -56, -56, -49, 22, 22, 69, 110, 110, 130, 130, 150, 166, 173, 176, 176, 218, 218, 253, 253, 253, 291, 348, 348, 350, 350, 353, 364, 439, 450, 450, 473, 473, 490, 568, 568, 712, 743], "ζ = 1/2": [-189, -189, -34, -34, -33, 79, 79, 98, 105, 105, 141, 141, 169, 170, 174, 174, 175, 187, 187, 229, 248, 248, 301, 351, 351, 352, 356, 356, 364, 429, 449, 449, 483, 483, 488, 561, 561, 709, 746]}}, "density_of_states": {"bin_width_cm-1": 40, "percent_of_modes": [2, 5, 10, 10, 9, 8, 6, 7, 6, 3, 6, 6, 3, 2, 3, 2, 2, 1, 3], "percent_imaginary": 7.8}, "mean_frequency_cm-1": null, "zero_point_energy_meV_per_atom": null, "vibrational_entropy_J_per_K_mol_atoms": null, "isochoric_heat_capacity_J_per_K_mol_atoms": null}, "ground_state": {"method": "r²SCAN", "program": "our DFT code", "energy_above_hull_meV_per_atom": 155, "magnetic_order": "none"}, "notes_on_the_results": {"notes": ["There are imaginary modes at 4 of the 4 wavevectors that were calculated. The lowest calculated mode is 191i cm⁻¹ at L. It has 51% of its kinetic energy on Li and 45% on O. Li moves furthest. So the crystal would distort at 0 K, unless zero-point motion prevents it. Heat can make such a structure stable, which harmonic phonons can't show.", "The optical frequencies at Γ are without the shift of the longitudinal modes, which takes none above the highest.", "The sums over the modes don't count as values, since they need every mode to be real. With every imaginary mode, which is 7.8% of all, taken as a real one of the same size, the sums over the zone give a mean frequency of 284 cm⁻¹, a zero-point energy of 52.9 meV per atom, and at 298 K an entropy of 25.5 and a heat capacity of 20.7 J/(K·mol of atoms). The lowest gap in the spectrum runs from 716 to 739 cm⁻¹."]}, "run_times": {"this_property": ["Our DFT code, r²SCAN single point (13 atoms, 144 k-points): 14 s on 4 vCPUs (AMD EPYC).", "Our DFT code, r²SCAN single point, 45 runs: from 8 s (13 atoms, 144 k-points) to 35 s (26 atoms, 72 k-points) on 16 vCPUs, summing to 11 min.", "Our DFT code, r²SCAN DFPT permittivity and Born charges with their ground state (13 atoms, 5×5×5 k-mesh, 6×6×6 k-mesh for the field's response in a reduced basis, 10×10×10 k-mesh for the sum of the electric susceptibility): 97 s on 16 vCPUs (AMD EPYC).", "phonopy, phonon spectrum and thermal properties from given force constants (13 atoms): 5 s on 4 vCPUs (AMD EPYC).", "phonopy, phonon density of states from given force constants (13 atoms): 3 s on 4 vCPUs (AMD EPYC).", "phonopy, phonon dispersion from given force constants (13 atoms): 2 s on 4 vCPUs (AMD EPYC).", "Together these used 3.5 vCPU-hours."]}}